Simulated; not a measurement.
{"formula": "Y2Cu4SnGe3", "space_group": "P-4m2", "property": "orbital make-up of the electronic states", "method": {"name": "r²SCAN, with Löwdin's projections of the states", "program": "our DFT code", "known_error": "In our tests on 61 crystals, our DFT code and VASP agreed within 0.05 eV on a centre and 1 point on a share nine times in ten, but another choice of orbitals often changes a share by 10 to 60% of itself, and typically moves a centre by 0.1 eV, or by 0.3 for an early metal's d and 0.7 for a metal's p."}, "notes": ["Our DFT code projects the states on free atoms' orbitals, made orthogonal by Löwdin's method, and our own script averages over energy, so counts and shares are approximate.", "A shell's centre is the mean energy of the middle 80% of its filled states, over all its element's atoms, and its marks are the means around their 10% and 90% points. Its count includes its share of the bonds, so a formally empty shell has one too.", "Energies are from the Fermi level, and states are counted down to −12 eV, or −17 for Y 4d, Sn 5s, Sn 5p, Ge 4s and Ge 4p. A shell may have gaps between its marks, so its centre is a mean and needn't be a level. Weight in a distant band can pull a mark far out, and the centre too.", "Densities of states are of both spins, and are converged to about 5%, except beside narrow peaks and in dips. Those at the Fermi level are averaged over about 0.1 eV, so beside a steep edge they take in its tail.", "The rest of the states lies in shells that aren't named, such as most elements' outer s, or in no orbital, as between the atoms. Most metals' empty p shells aren't projected on, so their neighbours' counts and shares take in part of that weight.", "The d shell of Y is wide enough to take in part of the neighbours' states, so its weight in the filled states and at the Fermi level can be too high.", "These states are calculated without spin–orbit coupling, which would split Sn 5p.", "The remaining notes are on the crystal's structure and ground state.", "r²SCAN puts grey tin, the reference for Sn, about 0.1 eV per atom too far below white tin, the metal (against the real difference in Mehl et al., arXiv:2010.07168). So a metal's formation energy can be about 0.1 eV too high for each Sn atom, as our fit to measured intermetallics also finds, with a wide scatter. That changes its energy above the hull only where elemental Sn is a competing phase."], "structure": {"cell": {"a": 4.096, "c": 10.503}, "sites": [["Y", "2g", 0, 0.5, 0.228], ["Cu", "1a", 0, 0, 0], ["Cu", "1b", 0.5, 0.5, 0], ["Cu", "2g", 0, 0.5, 0.6487], ["Sn", "1c", 0.5, 0.5, 0.5], ["Ge", "1d", 0, 0, 0.5], ["Ge", "2g", 0, 0.5, 0.8714]], "relaxed_in": "r²SCAN", "starting_structure": "a calculated one from the Alexandria database"}, "values": {"filled_shells": {"Y 4d": {"electrons_per_atom": 2.1, "centre_eV": -2.63, "lower_mark_eV": -7.7, "upper_mark_eV": -0.4}, "Cu 3d": {"electrons_per_atom": 9.7, "centre_eV": -3.58, "lower_mark_eV": -4.5, "upper_mark_eV": -2.4}, "Sn 5s": {"electrons_per_atom": 1.4, "centre_eV": -7.96, "lower_mark_eV": -11.6, "upper_mark_eV": -2.1}, "Sn 5p": {"electrons_per_atom": 2.9, "centre_eV": -3.98, "lower_mark_eV": -8.9, "upper_mark_eV": -1.0}, "Ge 4s": {"electrons_per_atom": 1.4, "centre_eV": -9.0, "lower_mark_eV": -11.0, "upper_mark_eV": -3.3}, "Ge 4p": {"electrons_per_atom": 3.3, "centre_eV": -3.33, "lower_mark_eV": -6.2, "upper_mark_eV": -0.8}}, "states_at_the_fermi_level_per_eV_per_atom": 0.33, "mean_states_per_eV_per_atom_in_ranges_from_the_fermi_level": {"−1.5 to 0 eV": 0.43, "−0.3 to 0 eV": 0.39, "0 to 0.3 eV": 0.27, "0 to 1.5 eV": 0.23}, "shares_at_the_fermi_level_percent": {"Ge 4p": 33, "Y 4d": 29, "Cu 3d": 14, "Sn 5p": 9, "Ge 4s": 4, "Sn 5s": 2, "the rest": 8}, "states_at_the_fermi_level_per_eV_per_atom_of_its_element": {"Y 4d": 0.48, "Cu 3d": 0.12, "Sn 5s": 0.082, "Sn 5p": 0.3, "Ge 4s": 0.047, "Ge 4p": 0.37}}, "ground_state": {"method": "r²SCAN", "program": "our DFT code", "energy_above_hull_meV_per_atom": 48, "magnetic_order": "none"}, "notes_on_the_results": {"notes": ["Within 1.5 eV of the Fermi level the density of states, per eV and atom and averaged over about 0.1 eV, is highest (0.54) at the lower end of that range. Within 1.5 eV of the Fermi level it is lowest (0.056) at +0.90 eV."]}, "run_times": {"this_property": ["Our DFT code, r²SCAN single point with density of states (10 atoms, 324 k-points, 1,792-point k-mesh for the density of states): 51 s on 16 vCPUs (AMD EPYC)."]}}